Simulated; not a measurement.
{"material": "amorphous Al₀.₆P₀.₄O₁.₁₆N₀.₅ on 4H-SiC", "family": "amorphous insulators on GaN and silicon carbide", "design": {"channel": "4H-SiC", "host": "Al", "guest": "P", "share": 0.4, "nitrogen": 0.3}, "what": "one cell of amorphous Al₀.₆P₀.₄O₁.₁₆N₀.₅", "formula": "Al27N23O51P18", "method": "Quenched from the melt with the learned potential PET-MAD, which also gave the vibrations, and relaxed with its cell in r²SCAN (our DFT code). The gap with vibrations is from one snapshot, so its difference from the gap at rest is noisy. A gap is at Γ. It passes over one filled level for every 20 anions, and up to as many empty ones that are spread over fewer than ten atoms. The optical permittivity is from r²SCAN in VASP.", "check_against_measurements": {"summary": "Barriers for holes were compared with 18 photoemission values from three groups, mostly of simple oxides on GaN. A change of insulator within one group's values was 0.63 eV off, against 1.03 eV for predicting no change, but among the metal oxides alone it was hardly better than predicting no change. Barriers for electrons failed the same check (1.6 eV off, no better than no change), and oxynitrides, the interface's own dipole and the other properties are unchecked.", "properties": {"barrier for holes": {"bar": "missed, with an error in a change of 0.63 eV, where 0.5 was allowed and predicting no change gives 1.03", "least_change_taken_as_resolved": "0.65 eV"}}, "failed": {"barrier for electrons": "an error in a change of 1.63 eV, against a bar of 0.50 and 1.60 for predicting no change"}}, "known_limit": "Against 12 measured cases on GaN and SiC, ten of this method's conduction edges were within about 0.8 eV, as often high as low. MgO's was about 3 eV too low, and that of an oxide of Al and Ti 1.5 eV too high. So a change in the barrier for electrons between insulators was no better than predicting none.", "caveats": ["By our own rule, a cell is partly crystallised if its cations' strongest Bragg peak is over half a perfect crystal's. Glassy ones have 0.15 to 0.4 of it, and some lie between.", "The hybrid's gaps of these glasses can miss those of real films by about 2 eV either way. Silica's is 9.9 eV against a measured 8.9 (Afanas'ev and Stesmans, 2000), and MgO's barriers on GaN are 2.3 eV for holes and 0.1 for electrons, against a measured 1.2 and 2.8 (Supardan and colleagues, 2019)."], "quench_ps": 13.8, "partly_crystallised": false, "density_g_cm3": 2.591, "optical_permittivity_zz": 2.76, "gap_ev": {"r2scan": 4.349, "hse06": 5.293, "dielectric_dependent_pbe0": 7.093, "dielectric_dependent_pbe0_with_vibrations": 6.779}, "cations": {"Al": {"anions_around": 4.259, "median_bond_angstrom": 1.824}, "P": {"anions_around": 3.944, "median_bond_angstrom": 1.585}}, "largest_force_left_ev_angstrom": 0.032, "structure_from_learned_potential": {"lattice_angstrom": [[11.565, 0.0, 0.0], [0.0, 11.565, 0.0], [0.0, 0.0, 11.565]], "sites_fractional": [["N", 0.5892, 0.1943, 0.6466], ["O", 0.2446, 0.1844, 0.3999], ["N", 0.7428, 0.9289, 0.358], ["O", 0.4449, 0.7756, 0.5621], ["N", 0.8238, 0.4154, 0.8299], ["O", 0.9005, 0.3795, 0.2592], ["O", 0.6885, 0.8128, 0.18], ["P", 0.3023, 0.0239, 0.8459], ["O", 0.8241, 0.704, 0.3994], ["O", 0.7692, 0.0532, 0.5561], ["O", 0.11, 0.0185, 0.4139], ["N", 0.6248, 0.1305, 0.4166], ["O", 0.185, 0.6123, 0.0346], ["N", 0.3886, 0.8879, 0.8036], ["Al", 0.9899, 0.3243, 0.5472], ["O", 0.5881, 0.7702, 0.7921], ["P", 0.6403, 0.8492, 0.2965], ["Al", 0.9192, 0.798, 0.648], ["O", 0.0768, 0.1964, 0.5365], ["P", 0.103, 0.4303, 0.7087], ["N", 0.179, 0.9897, 0.8014], ["P", 0.3267, 0.2946, 0.4426], ["P", 0.8939, 0.2687, 0.3312], ["Al", 0.0318, 0.9392, 0.1264], ["P", 0.087, 0.1882, 0.1833], ["O", 0.3505, 0.1304, 0.7786], ["Al", 0.2372, 0.7483, 0.0951], ["O", 0.2244, 0.6302, 0.4569], ["O", 0.7852, 0.0335, 0.8353], ["Al", 0.1027, 0.8719, 0.468], ["Al", 0.7414, 0.1853, 0.139], ["Al", 0.3251, 0.1498, 0.1001], ["O", 0.8679, 0.6527, 0.6604], ["O", 0.3957, 0.2633, 0.0456], ["P", 0.1169, 0.1481, 0.4232], ["P", 0.0585, 0.5816, 0.0424], ["Al", 0.8912, 0.8411, 0.3681], ["O", 0.7839, 0.8499, 0.6924], ["O", 0.8463, 0.8036, 0.0057], ["N", 0.7596, 0.054, 0.0536], ["P", 0.3334, 0.7536, 0.8366], ["N", 0.0387, 0.2144, 0.32], ["Al", 0.7309, 0.2133, 0.5518], ["N", 0.6077, 0.7443, 0.3849], ["O", 0.0399, 0.7835, 0.3527], ["Al", 0.5171, 0.1699, 0.2953], ["O", 0.8206, 0.1779, 0.2692], ["O", 0.2072, 0.2329, 0.1615], ["N", 0.5937, 0.9292, 0.5273], ["P", 0.1389, 0.8737, 0.7399], ["Al", 0.7192, 0.7131, 0.7241], ["O", 0.1041, 0.056, 0.1803], ["Al", 0.5083, 0.0504, 0.6168], ["Al", 0.3268, 0.8781, 0.5508], ["N", 0.5821, 0.9922, 0.7504], ["O", 0.3942, 0.0808, 0.2314], ["N", 0.5541, 0.9217, 0.9602], ["O", 0.3456, 0.2701, 0.5701], ["P", 0.2984, 0.7021, 0.3581], ["O", 0.95, 0.8715, 0.5158], ["O", 0.4644, 0.3292, 0.7745], ["Al", 0.3742, 0.9325, 0.2821], ["Al", 0.9129, 0.386, 0.1048], ["N", 0.9893, 0.3406, 0.7001], ["O", 0.979, 0.9804, 0.9874], ["O", 0.0804, 0.5172, 0.3539], ["O", 0.3865, 0.6532, 0.7846], ["Al", 0.4082, 0.9052, 0.0238], ["Al", 0.3238, 0.2831, 0.7229], ["O", 0.8036, 0.237, 0.6901], ["N", 0.094, 0.4542, 0.5589], ["O", 0.3434, 0.7655, 0.9745], ["O", 0.7, 0.5248, 0.4236], ["O", 0.5936, 0.2168, 0.1665], ["P", 0.1708, 0.4956, 0.4506], ["O", 0.0021, 0.6282, 0.1557], ["Al", 0.7351, 0.4207, 0.9658], ["O", 0.9857, 0.6509, 0.9483], ["P", 0.8823, 0.3009, 0.7784], ["N", 0.6575, 0.695, 0.573], ["O", 0.1068, 0.8261, 0.0579], ["P", 0.7101, 0.6486, 0.444], ["O", 0.9219, 0.2146, 0.8725], ["O", 0.4107, 0.6518, 0.3319], ["O", 0.7751, 0.6367, 0.8495], ["P", 0.5582, 0.2377, 0.773], ["N", 0.2697, 0.4126, 0.411], ["Al", 0.5358, 0.2916, 0.0282], ["O", 0.0486, 0.5383, 0.766], ["N", 0.86, 0.2828, 0.463], ["Al", 0.7357, 0.9891, 0.7014], ["N", 0.3207, 0.0326, 0.9835], ["Al", 0.8806, 0.086, 0.9411], ["O", 0.9951, 0.2354, 0.1044], ["O", 0.7909, 0.3037, 0.0556], ["N", 0.287, 0.8412, 0.3941], ["N", 0.2138, 0.3794, 0.7569], ["O", 0.3393, 0.8592, 0.1547], ["O", 0.4341, 0.274, 0.3701], ["O", 0.9117, 0.9002, 0.2129], ["Al", 0.0678, 0.6515, 0.2877], ["Al", 0.8939, 0.5529, 0.7741], ["P", 0.6815, 0.0119, 0.4537], ["Al", 0.7939, 0.906, 0.1094], ["O", 0.3769, 0.0171, 0.5588], ["Al", 0.6536, 0.0476, 0.9245], ["O", 0.2015, 0.7678, 0.8138], ["N", 0.0082, 0.8429, 0.7723], ["P", 0.5682, 0.7898, 0.52], ["O", 0.0361, 0.4527, 0.0366], ["O", 0.2148, 0.6882, 0.2459], ["O", 0.5294, 0.9197, 0.286], ["P", 0.5352, 0.8864, 0.825], ["Al", 0.9915, 0.829, 0.9341], ["O", 0.8161, 0.5191, 0.0559], ["N", 0.5978, 0.198, 0.8963], ["Al", 0.8287, 0.6534, 0.9897], ["N", 0.1784, 0.8558, 0.6079], ["O", 0.5914, 0.4225, 0.9912]]}, "structure_after_r2scan": {"lattice_angstrom": [[11.863, 0.069, 0.127], [0.069, 11.493, 0.422], [0.127, 0.422, 11.411]], "sites_fractional": [["N", 0.6008, 0.2163, 0.6335], ["O", 0.2425, 0.1905, 0.3946], ["N", 0.7361, 0.9323, 0.3522], ["O", 0.4459, 0.7688, 0.5631], ["N", 0.831, 0.4172, 0.8311], ["O", 0.902, 0.3793, 0.2582], ["O", 0.6913, 0.8067, 0.1866], ["P", 0.2971, 0.0261, 0.8393], ["O", 0.8263, 0.7082, 0.4161], ["O", 0.7566, 0.0596, 0.5472], ["O", 0.1214, 0.0195, 0.4139], ["N", 0.5881, 0.1101, 0.4171], ["O", 0.1824, 0.6157, 0.0415], ["N", 0.3863, 0.8942, 0.8021], ["Al", 0.9946, 0.3183, 0.5524], ["O", 0.5894, 0.7868, 0.7921], ["P", 0.6394, 0.8441, 0.3008], ["Al", 0.9217, 0.8085, 0.6532], ["O", 0.08, 0.1908, 0.538], ["P", 0.104, 0.4236, 0.7096], ["N", 0.179, 0.9899, 0.7966], ["P", 0.3257, 0.2946, 0.4314], ["P", 0.8975, 0.2649, 0.3332], ["Al", 0.0292, 0.9377, 0.1251], ["P", 0.0839, 0.1861, 0.1782], ["O", 0.3443, 0.1322, 0.7656], ["Al", 0.2368, 0.7502, 0.097], ["O", 0.2217, 0.6244, 0.4617], ["O", 0.7707, 0.0309, 0.834], ["Al", 0.1082, 0.8701, 0.4664], ["Al", 0.7404, 0.1812, 0.1455], ["Al", 0.3215, 0.1494, 0.0897], ["O", 0.8751, 0.663, 0.6634], ["O", 0.4004, 0.2626, 0.0405], ["P", 0.1202, 0.1485, 0.4229], ["P", 0.0594, 0.5852, 0.0492], ["Al", 0.8933, 0.8434, 0.3742], ["O", 0.7867, 0.856, 0.6955], ["O", 0.8475, 0.803, 0.0096], ["N", 0.755, 0.0512, 0.0581], ["P", 0.3359, 0.7573, 0.8408], ["N", 0.039, 0.2113, 0.3175], ["Al", 0.7471, 0.2226, 0.5652], ["N", 0.6141, 0.7345, 0.3971], ["O", 0.0418, 0.7847, 0.3565], ["Al", 0.5034, 0.1645, 0.286], ["O", 0.8196, 0.1779, 0.2793], ["O", 0.2023, 0.2265, 0.15], ["N", 0.6037, 0.9133, 0.5367], ["P", 0.1423, 0.8745, 0.7396], ["Al", 0.7197, 0.7198, 0.7326], ["O", 0.0934, 0.0528, 0.1789], ["Al", 0.5093, 0.0702, 0.5822], ["Al", 0.3306, 0.8747, 0.5477], ["N", 0.5698, 0.0092, 0.7326], ["O", 0.3896, 0.0762, 0.2249], ["N", 0.5462, 0.9309, 0.9543], ["O", 0.3529, 0.2629, 0.5596], ["P", 0.2957, 0.7011, 0.361], ["O", 0.9548, 0.8801, 0.5138], ["O", 0.4609, 0.3281, 0.7608], ["Al", 0.3751, 0.9258, 0.2801], ["Al", 0.912, 0.3838, 0.1024], ["N", 0.9974, 0.329, 0.7083], ["O", 0.9724, 0.9781, 0.9852], ["O", 0.082, 0.518, 0.3534], ["O", 0.3921, 0.6596, 0.7914], ["Al", 0.4045, 0.9072, 0.0208], ["Al", 0.3258, 0.2844, 0.7129], ["O", 0.8112, 0.2406, 0.6988], ["N", 0.0931, 0.4482, 0.5594], ["O", 0.3447, 0.7645, 0.9795], ["O", 0.7198, 0.5192, 0.4504], ["O", 0.5931, 0.2098, 0.1619], ["P", 0.1705, 0.4933, 0.4492], ["O", 0.0004, 0.6317, 0.1601], ["Al", 0.738, 0.4249, 0.9664], ["O", 0.989, 0.6565, 0.9492], ["P", 0.886, 0.3011, 0.7854], ["N", 0.6577, 0.6834, 0.5916], ["O", 0.1072, 0.8285, 0.0594], ["P", 0.7178, 0.6445, 0.4635], ["O", 0.9142, 0.2094, 0.8846], ["O", 0.4072, 0.6551, 0.3343], ["O", 0.7782, 0.6374, 0.8561], ["P", 0.5608, 0.245, 0.7607], ["N", 0.2686, 0.4156, 0.4059], ["Al", 0.5367, 0.2929, 0.0187], ["O", 0.0483, 0.5293, 0.7659], ["N", 0.8698, 0.2786, 0.468], ["Al", 0.7223, 0.9899, 0.6991], ["N", 0.3137, 0.0342, 0.9777], ["Al", 0.8673, 0.0753, 0.9369], ["O", 0.9933, 0.2395, 0.1022], ["O", 0.7909, 0.3039, 0.0614], ["N", 0.2827, 0.8375, 0.3947], ["N", 0.217, 0.377, 0.7531], ["O", 0.3369, 0.8585, 0.1549], ["O", 0.4256, 0.2765, 0.3498], ["O", 0.9103, 0.8958, 0.2149], ["Al", 0.0676, 0.6572, 0.2887], ["Al", 0.8995, 0.556, 0.776], ["P", 0.6719, 0.0061, 0.4512], ["Al", 0.7951, 0.9004, 0.1145], ["O", 0.3851, 0.0121, 0.539], ["Al", 0.6486, 0.0526, 0.9322], ["O", 0.2061, 0.7681, 0.8209], ["N", 0.0135, 0.846, 0.7726], ["P", 0.5699, 0.7793, 0.5304], ["O", 0.0372, 0.4569, 0.0446], ["O", 0.2137, 0.6893, 0.2495], ["O", 0.526, 0.9057, 0.2852], ["P", 0.5295, 0.9016, 0.8176], ["Al", 0.9943, 0.8297, 0.9363], ["O", 0.8193, 0.5156, 0.0574], ["N", 0.5984, 0.2041, 0.8883], ["Al", 0.8337, 0.6548, 0.993], ["N", 0.1835, 0.8555, 0.6078], ["O", 0.5969, 0.4245, 0.9838]]}, "run_times": ["r²SCAN and HSE06 on the channel's crystal in our DFT code (8 atoms): 8 s on 16 vCPUs (Intel Xeon).", "melt, quench and vibrations of the glass with PET-MAD, 6 runs (119 atoms): 1,850 to 2,402 s each on 4 vCPUs (AMD EPYC).", "r²SCAN relaxation of the glass in our DFT code, with no result: 1,349 s on 16 vCPUs (Intel Xeon).", "r²SCAN relaxation of the glass in our DFT code, 5 runs (119 atoms): 199 to 255 s each on 16 vCPUs (AMD EPYC, Intel Xeon).", "levels of the glass in our DFT code, once with HSE06 and twice with dielectric-dependent PBE0, 5 runs (119 atoms): 127 to 495 s each on 16 vCPUs (AMD EPYC, Intel Xeon).", "melt and quench of the insulator on the channel with PET-MAD, 10 runs (298 atoms): 1,329 to 3,364 s each on 16 vCPUs (AMD EPYC).", "r²SCAN relaxation of the stack in our DFT code, 10 runs (394 atoms): 224 to 762 s each on 16 vCPUs (AMD EPYC, Intel Xeon)."]}